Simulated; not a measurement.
{"formula": "La4FeGa3O12", "space_group": "P-1", "property": "lattice thermal conductivity", "of": {"temperature_K": 600}, "method": {"name": "the phonons' Boltzmann equation with three-phonon, four-phonon and isotope scattering but none by spins, and wave-like tunnelling between branches, on forces from r²SCAN+U", "program": "The DFT code, phono3py 4.13 and FourPhonon 1.3, with our own scripts for the force constants", "known_error": "In our test of r²SCAN near 300 K on 7 crystals with such strongly damped phonons, it was typically a factor of 1.4 from the measured value, and mostly too low. None of those was a metal or a magnet, or held hydrogen."}, "notes": ["The crystal is taken as perfectly ordered, and any mixing of its elements on one kind of site, as in a solid solution, would usually lower the conductivity, and greatly if their masses differ widely.", "The conductivity is a mean over directions, for the perfect lattice as it is at 0 K, whether or not that survives to this temperature.", "The force constants were fitted to the forces in 70 randomly displaced supercells, with Born charges found by perturbation theory with PBEsol+U, on the crystal as relaxed in that, with a U of 3.5 eV on Fe.", "The forces are those of the antiferromagnetic state that was calculated, at 0 K. Heat that the spins carry is left out, and so is their scattering of phonons. That scattering would lower the lattice's part, above all where the spins are disordered. In our test at 300 K, MnF₂, MnO and MnTe, and NiO and Fe₂O₃ with a U, came out at 0.7 to 1.4 times their measured conductivities, but Cr₂O₃ at 3.4 times.", "The strongest bonds set the cubic forces' share, which says little of a loosely held atom.", "The carriers' medians are weighted by the heat that each mode carries, and that of the free path needn't be the product of the other two. These medians follow whichever modes still carry the heat, so more scattering can raise them.", "Branches are counted from the lowest at each wavevector.", "The phonons' mesh has 405 wavevectors, and a listed mode's share of the heat is that of all its equivalent wavevectors together. The modes nearest Γ also stand for the longer waves that the mesh misses, so their shares, and those of the lowest frequencies, depend on the mesh.", "Tunnelling between branches is in the conductivity, and is left out of the shares of the heat and of the medians.", "An element's sites are numbered in the order in which the structure lists them.", "The heat capacity and the diffusivity too are the vibrations' alone.", "Wavevectors q are in the reciprocal axes of the conventional cell.", "The remaining notes are on the crystal's structure and ground state.", "In our tests on oxides, the gap in r²SCAN with a U missed measured ones by 0.5 eV on average, and was about as often too wide as too narrow.", "r²SCAN+U can choose the wrong magnetic order, or give one to a crystal that really has none."], "caution": "Some of these results are doubtful; see the notes after them.", "structure": {"cell": {"a": 5.534, "b": 5.525, "c": 7.81, "alpha": 90.03, "beta": 89.97, "gamma": 89.99}, "sites": [["La", "2i", 0.0063, 0.476, 0.2511], ["La", "2i", 0.4947, 0.9754, 0.2509], ["Fe", "1a", 0, 0, 0], ["Ga", "1b", 0, 0, 0.5], ["Ga", "1e", 0.5, 0.5, 0], ["Ga", "1h", 0.5, 0.5, 0.5], ["O", "2i", 0.0706, 0.9893, 0.747], ["O", "2i", 0.223, 0.7174, 0.038], ["O", "2i", 0.2258, 0.7247, 0.4613], ["O", "2i", 0.2749, 0.225, 0.4615], ["O", "2i", 0.2826, 0.2217, 0.0378], ["O", "2i", 0.4276, 0.4893, 0.749]], "relaxed_in": "r²SCAN+U (U = 2.5 eV on Fe)", "starting_structure": "a calculated one from the Materials Project"}, "values": {"conductivity_W_per_m_K": 2.5, "conductivity_by_axis_W_per_m_K": {"a": 2.8, "b": 2.5, "c": 2.4}, "isotopically_pure_conductivity_W_per_m_K": 2.5, "conductivity_in_100_nm_grains_W_per_m_K": 2.2, "conductivity_by_axis_within_one_100_nm_grain_W_per_m_K": {"a": 2.3, "b": 2.2, "c": 2.0}, "frequency_below_which_heat_is_carried_in_100_nm_grains_cm-1": {"50%": 69, "90%": 369}, "percent_of_heat_by_the_lowest_three_branches_in_100_nm_grains": 59, "lattice_thermal_diffusivity_mm2_per_s": 0.78, "isochoric_heat_capacity_MJ_per_m3_K": 3.27, "heat_carriers": {"median_free_path_nm": 16, "median_speed_km_per_s": 3.0, "median_lifetime_ps": 5.2, "percent_of_heat_capacity_that_carries_half_the_heat": 0.44}, "frequency_below_which_heat_is_carried_cm-1": {"50%": 58, "90%": 327}, "percent_of_heat_by_frequency_cm-1": {"0 to 50": 41, "50 to 100": 30, "100 to 150": 5, "150 to 200": 5, "200 to 250": 5, "250 to 300": 3, "300 to 350": 2, "350 to 400": 2, "400 to 450": 1, "450 to 500": 2, "over 500": 3}, "percent_of_heat_by_branch": {"1": 20, "2": 32, "3": 15, "4": 2, "5": 2, "6": 2, "7 to 60": 27}, "modes_that_carry_the_most_heat": [{"branch": 3, "at": "q = (1/9, 0, 0)", "equivalent_wavevectors": 2, "frequency_cm-1": 45, "speed_km_per_s": 6.4, "lifetime_ps": 15, "percent_of_heat": 4.8}, {"branch": 2, "at": "q = (0, 1/9, 0)", "equivalent_wavevectors": 2, "frequency_cm-1": 25, "speed_km_per_s": 3.6, "lifetime_ps": 33, "percent_of_heat": 3.5}, {"branch": 2, "at": "q = (1/9, 0, 0)", "equivalent_wavevectors": 2, "frequency_cm-1": 25, "speed_km_per_s": 3.6, "lifetime_ps": 31, "percent_of_heat": 3.3}, {"branch": 2, "at": "q = (0, 0, 1/5)", "equivalent_wavevectors": 2, "frequency_cm-1": 32, "speed_km_per_s": 3.6, "lifetime_ps": 23, "percent_of_heat": 3.3}, {"branch": 3, "at": "q = (0, 1/9, 0)", "equivalent_wavevectors": 2, "frequency_cm-1": 40, "speed_km_per_s": 5.5, "lifetime_ps": 8.4, "percent_of_heat": 2.0}, {"branch": 3, "at": "q = (0, 0, 1/5)", "equivalent_wavevectors": 2, "frequency_cm-1": 52, "speed_km_per_s": 5.5, "lifetime_ps": 5.4, "percent_of_heat": 1.8}, {"branch": 2, "at": "q = (1/9, −1/9, 0)", "equivalent_wavevectors": 2, "frequency_cm-1": 35, "speed_km_per_s": 3.5, "lifetime_ps": 19, "percent_of_heat": 1.7}, {"branch": 1, "at": "q = (0, 0, 1/5)", "equivalent_wavevectors": 2, "frequency_cm-1": 31, "speed_km_per_s": 3.3, "lifetime_ps": 14, "percent_of_heat": 1.7}], "heat_capacity_weighted_anharmonic_linewidth_percent_of_frequency": 7.0, "cubic_forces_at_classical_thermal_displacements_percent_of_harmonic": 20, "four_phonon_percent_of_heat_carrying_phonons_scattering": 12, "tunnelling_percent_of_conductivity": 32}, "ground_state": {"method": "r²SCAN+U", "program": "dft", "energy_above_hull_meV_per_atom": 6, "magnetic_order": "antiferromagnetic"}, "notes_on_the_results": {"notes": ["The conductivity would be 11% higher without four-phonon scattering, and 1% lower in the relaxation-time approximation.", "Our own correction for the longest sound waves, which phono3py's mesh samples poorly, gives 11% of the conductivity.", "The grains' walls are taken to scatter every phonon. The conductivity in grains includes 0.81 W/(m K) of tunnelling, which was calculated again with the walls' scattering added to the modes' widths. The values by axis within one grain include tunnelling.", "Tunnelling isn't calculated again for the mean values without four-phonon scattering and with one isotope of each element, but is held at 0.81 W/(m K).", "By the fitted force constants, the lowest optical mode at Γ is 73 cm⁻¹, moving the atoms mostly along b, with 80% of its kinetic energy on La (41% on La2 and 39% on La1) and 20% on O; and the lowest mode of the waves that double the cell, at q = (0, 0, 1/2), is 57 cm⁻¹, moving the atoms mostly along b, with 74% of its kinetic energy on La (38% on La1 and 36% on La2) and 17% on O. A mode can be low because its atoms are heavy, so these shares needn't show which atom is held most loosely.", "At 600 K its phonons are strongly damped. Heat then also shifts their frequencies, which is left out, and can change the value by a third or more.", "A separate calculation of its harmonic spectrum, by frozen waves, found no imaginary mode at its own wavevectors."]}, "run_times": {"this_property": ["Drawing of randomly displaced supercells: 6 s on 4 vCPUs (AMD EPYC).", "r²SCAN+U single point, 74 runs (spin-polarised): from 32 s (120 atoms, 4 k-points) to 4.5 min (200 atoms, 4 k-points) on 16 vCPUs, summing to 2.2 h.", "PBEsol+U single point, 2 runs (40 atoms, spin-polarised): 19 s (16 k-points) and 47 s (90 k-points) on 16 vCPUs (Intel Xeon).", "PBEsol+U relaxation (40 atoms, 16 k-points, spin-polarised, 5 steps): 36 s on 16 vCPUs (Intel Xeon).", "PBEsol+U single point with band energies, 3 runs (40 atoms, 90 k-points, spin-polarised): from 73 s (bands at 17 k-points) to 2.3 min (bands at 94 k-points) on 16 vCPUs (Intel Xeon), summing to 5.4 min.", "PBEsol+U DFPT permittivity and Born charges with their ground state (40 atoms, 36 k-points, further k-points of its own for the field's response, spin-polarised): 4.7 min on 16 vCPUs (Intel Xeon).", "phono3py and FourPhonon, phonon Boltzmann transport with three-phonon scattering and randomly sampled four-phonon processes, after a fit of force constants to given forces (20 atoms, 405 three-phonon q-points): 16 min on 16 vCPUs (Intel Xeon).", "Together these used 42 vCPU-hours."]}}